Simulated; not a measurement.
{"formula": "SrCa2Se3", "space_group": "P-3m1", "property": "point defect", "of": {"defect": "Se vacancy", "site": ["Se", "1b", 0, 0, 0.5]}, "method": {"name": "DD-RSH-CAM supercell at one k-point, with the atoms held where r²SCAN+rVV10 left them after a search in PBEsol, and corrected for its size", "program": "VASP 6.6.1, with our DFT code for the band gap and the permittivities, and pydefect 0.10.1 for the correction", "known_error": "Seven anion vacancies' levels were 0.2 eV from measured ones on average."}, "notes": ["The remaining notes are on the crystal's structure and ground state.", "The gap in r²SCAN+rVV10 is typically 20 to 30% too narrow, by our tests."], "caution": "Some of these results are doubtful; see the notes after them.", "values": {"host_band_gap_eV": 3.61, "stable_charges": [2, 1, 0], "further_charges_may_be_stable": true, "transition_levels": [{"charges": "+2/+1", "above_valence_band_eV": 1.91, "below_conduction_band_eV": 1.7}, {"charges": "+1/0", "above_valence_band_eV": 2.85, "below_conduction_band_eV": 0.76}]}, "structure": {"cell": {"a": 4.255, "c": 10.437}, "sites": [["Sr", "1a", 0, 0, 0], ["Ca", "2d", "1/3", "2/3", 0.3388], ["Se", "1b", 0, 0, 0.5], ["Se", "2d", "1/3", "2/3", 0.8217]], "relaxed_in": "r²SCAN+rVV10", "starting_structure": "a calculated one from the Open Quantum Materials Database"}, "ground_state": {"method": "r²SCAN+rVV10", "program": "our DFT code", "energy_above_hull_meV_per_atom": 9, "magnetic_order": "none"}, "notes_on_the_results": {"notes": ["Charges from +2 to 0 were calculated, in a supercell of 54 atoms whose images lie 12.8 Å apart. There, at one mean-value k-point, away from Γ, VASP relaxed eight defect structures with PBEsol, and then, with r²SCAN+rVV10, the best at each charge that the defect held. A relaxation stops, often at its first step in the second functional, once it is predicted to gain under 4 meV more in the first or 8 meV in the second, and that gain is counted. One that runs out of steps may have up to 50 meV left. The size correction (after Kumagai and Oba) uses a static permittivity of 10.6 to 10.7 by axis. Of two sites it is on the one that is lowest at a charge of +2, by 0.13 eV in PBEsol. Its other charges were started only there, and on another site its levels may differ.", "VASP then ran DD-RSH-CAM on three of the defect's structures and on the perfect cell, with the atoms held. Those are the states that were stable in r²SCAN or might become so, and the hybrid hasn't tested any other charge. The valence-band top is the perfect cell's highest level, moved by r²SCAN's step from its k-point to the true top, and the gap of 3.6 eV is DD-RSH-CAM's by our DFT code. DD-RSH-CAM's share of exact exchange falls from 100% at short range to 20% at long range, which is the inverse of the crystal's electronic permittivity, and is half way between at 0.4 Å.", "As the Fermi level rises through the gap, the defect's charge goes from +2 to +1, then 0. (+2/+1) lies 1.91 eV above the valence-band top and 1.70 eV below the conduction-band bottom. (+1/0) lies 2.85 eV above the valence-band top and 0.76 eV below the conduction-band bottom. No negative state was found to be stable in the gap.", "Counting from the valence-band top, the study from r²SCAN+rVV10's energies, in HSE06's gap of 3.0 eV, has (+2/+1) at 1.37 eV; (+1/0) at 2.40 eV. That puts (+2/+1) 1.60 eV and (+1/0) 0.56 eV below HSE06's conduction-band bottom.", "At a charge of +2, its 6 nearest Ca (at first 2.98 Å away) move about 0.25 Å outwards. At a charge of +1, with one unpaired electron, its 6 nearest Ca (at first 2.98 Å away) move about 0.1 Å outwards. At a charge of 0, its 6 nearest Ca (at first 2.98 Å away) move by under 0.05 Å on average.", "No run was made at a negative charge, since the search stops where PBEsol shows no level of the defect's own for more electrons, so such a state isn't ruled out."]}, "run_times": {"this_property": ["Our DFT code, r²SCAN DFPT permittivity and Born charges with their ground state (6 atoms, 81 k-points, further k-points of its own for the field's response): 33 s on 4 vCPUs (AMD EPYC).", "Our DFT code, RPA@r²SCAN dielectric matrix at one q-point with its ground state (6 atoms, 4 k-points, 683 empty bands, 150 eV screening cutoff): 10 s on 16 vCPUs (Intel Xeon).", "Our DFT code, DD-RSH-CAM single point (6 atoms, 81 k-points): 26 s on 16 vCPUs (Intel Xeon).", "Our DFT code, DD-RSH-CAM's screened stand-in single point with band energies (6 atoms, 81 k-points, bands at 1 k-point): 21 s on 16 vCPUs (AMD EPYC).", "Our DFT code, r²SCAN single point, 2 runs (6 atoms): 6 s (81 k-points) and 8 s (243 k-points) on 4 vCPUs (AMD EPYC).", "Our DFT code, r²SCAN single point with band energies, 2 runs (6 atoms, 81 k-points): 7 s (bands at 11 k-points) and 13 s (bands at 58 k-points) on 4 vCPUs (AMD EPYC).", "Our DFT code, HSE06 single point with band energies (6 atoms, 81 k-points, bands at 1 k-point): 24 s on 16 vCPUs (AMD EPYC).", "Our DFT code, r²SCAN single point with band energies (6 atoms, 144 k-points, bands at 4 k-points): 8 s on 4 vCPUs (Intel Xeon).", "Our DFT code, r²SCAN DFPT Γ-point phonons, permittivity and Born charges with their ground state (6 atoms, 81 k-points, further k-points of its own for the field's response): 14 s on 16 vCPUs (AMD EPYC).", "pydefect, finite-size charge corrections, 9 runs: 2 s each on 4 vCPUs, summing to 18 s.", "Its runs, timed or not, include those on the perfect crystal, and the semilocal search for the defect's structures."]}}